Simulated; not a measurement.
{"step": "Mo(PF3)4* → Mo(PF3)3* + PF3*", "face": "tetragonal MoSi₂(112)", "about": "Part of a network of reactions for the thermal atomic layer deposition of MoSi2 on itself. The slab was cut from the crystal at rev-vdW-DF2's lattice (a = 3.215, c = 7.867 Å), and is 8.3 Å thick, with its lowest 57% of atoms held and Si outermost. In rev-vdW-DF2 it had the lowest surface energy of 19 endings of 9 low-index faces that aren't polar, each in its smallest cell, at chemical potentials midway between those of the film's equilibria with its two neighbouring solids. In rev-vdW-DF2's tests of this slab with Cl, CO and an adatom, a finer k-mesh than the energies' moved an energy of adsorption by up to 0.02 eV (1.8%), a wider cell (where the site was the same) by 0.03 eV (2.3%), and more held layers by 0.09 eV (7.4%), where the percentages are of those energies' mean size. Its outer atoms shift off their symmetric places, in patterns that lie within 0.02 eV a cell of one another. The film is taken to be this form of the crystal, though it may grow in another, or be amorphous.", "method": "Plane-wave PAW DFT in our DFT code. rev-vdW-DF2 made the structures and vibrations, from starts that learned potentials proposed, and r²SCAN+rVV10, optB88-vdW and RPBE are single points on those structures. optB88-vdW is close kin to rev-vdW-DF2, so their agreement shows little, and RPBE has no dispersion, so it binds large fragments too weakly. A star marks what is adsorbed. Each fragment is alone in its cell on a clean face, where a film that grows is crowded and rough. Energies are electronic, with no zero-point energy unless they say so. The slab is Mo32Si80, with its lowest 64 atoms held, in a cell of 1.65 nm² by 25 Å, with a dipole correction. Its k-mesh is 2×2 shifted for structures and 2×2 shifted for energies, which are extrapolated from a Gaussian smearing of 0.2 eV. Each energy had a search for lower electronic states. rev-vdW-DF2's also tested for a magnet, and the other methods have spin only where it found one. Wavenumbers are with the slab held still, so by the reduced mass the stretch of a bond to one of its atoms is too low, by up to about half where that atom is much the lighter. Reactants and products are each at their lowest found, and apart, from runs that aren't among those timed here. Atoms count as bonded within 1.22 times the sum of their covalent radii plus 0.1 Å, and hollows of different stacking aren't told apart.", "search": "The learned potential PET-MAD began 18 scans and 40 guesses with the bonds half made, and refined the lowest, which it also tried at 24 other places. Another learned potential climbed from 32 copies of the lowest tops. DFT tried 4 of the lowest paths, and a lower one may exist. Moves between sites and conformers are taken to be faster than the step. One calculator jumped between all these structures, which is the likely cause of any warning on its trajectory's energy.", "known_errors": ["Against 15 barriers of small molecules on Ru, Rh, Ir and NiAl, derived from measurements (three are those of functionals that match molecular beams, one of them RPBE), the mean absolute error was 0.41 eV (46% of the mean size) in rev-vdW-DF2, 0.50 (55%) in r²SCAN+rVV10, 0.35 (39%) in optB88-vdW and 0.16 (18%) in RPBE. On average rev-vdW-DF2 put the 7 from the gas 0.56 eV (77%) too low, the 5 splittings on the surface 0.29 eV (31%) too low and the 3 recombinations 0.28 eV (22%) too high. In rev-vdW-DF2, 29 differences between them of over 0.2 eV (0.87 on average) were 58% off, and 86% had the right sign. So rev-vdW-DF2 missed our pass mark (0.2 eV and 25%, with differences under 50% off and 85% right in sign). RPBE met it. Trends between faces are barely tested. No measured case had a halogen, a precursor or a large ligand, or was on Mo or a silicide.", "In all 26 whole reactions that were checked against tabulated enthalpies (of metal halides, carbonyls and RuO₄), all four methods put the way from the gaseous precursor to the film too far uphill, by a mean 1.6 to 1.9 eV a molecule (47% to 57% of the mean size). Their spread doesn't show this error, and how it's shared among the steps is unknown.", "A random 162 steps were searched again on PET-MAD alone, about three times as hard and from another seed. In rev-vdW-DF2 its top was over 0.1 eV lower (about 14% of a typical barrier) in 24, and that much higher in 11. Only 10 of the lower ones were converged saddles that lead to the products, and those were at most 0.5 eV lower.", "As a test of the program alone, VASP made r²SCAN+rVV10 single points on the same structures for 1099 steps of smaller fragments without spin. Its barriers differed from our DFT code's by a mean 0.004 eV (0.6% of their mean size), and by at most 0.03."], "outcome": "The top is a saddle that was converged on DFT's forces, with a negative curvature along its mode. DFT relaxations from its two sides gave the structures before and after it. Those could stop at 0.05 eV/Å, so either may be a shelf and no true minimum.", "top_above_the_reactants_eV": {"rev-vdW-DF2": 0.35, "r²SCAN+rVV10": 0.46, "optB88-vdW": 0.31, "RPBE": 0.23, "range": "0.23 eV, 68% of their mean size (0.15 eV without RPBE)"}, "reaction_energy_eV": {"rev-vdW-DF2": -0.57, "r²SCAN+rVV10": -0.57, "optB88-vdW": -0.41, "RPBE": -0.42, "range": "0.16 eV, 32% of their mean size (0.16 eV without RPBE)", "signs": "agree"}, "rates": {"about": "By transition-state theory, at kT/h over the highest in free energy of the top and the two sides, with no tunnelling, diffusion or count of equivalent paths. Where two fragments meet, a constant is per site, and is to be multiplied by both coverages. The adsorbate's atoms vibrate harmonically on a rigid slab, with imaginary modes and those under 50 cm⁻¹ raised to that, which understates the entropy of what is loosely bound.", "°C": [200, 300, 400], "forward": {"rev-vdW-DF2_zero_point_change_to_the_top_eV": -0.04, "rev-vdW-DF2_prefactor_over_the_top_at_300_°C_per_s": "2.0e+13", "log10_rate_constant_per_s": {"rev-vdW-DF2": [9.9, 10.5, 11.0], "r²SCAN+rVV10": [8.8, 9.6, 10.2], "optB88-vdW": [10.3, 10.8, 11.3], "RPBE": [11.2, 11.6, 11.9], "range": [2.4, 2.0, 1.7], "range_without_RPBE": [1.5, 1.2, 1.1]}}, "backward": {"rev-vdW-DF2_zero_point_change_to_the_top_eV": -0.02, "rev-vdW-DF2_prefactor_over_the_top_at_300_°C_per_s": "7.0e+12", "log10_rate_constant_per_s": {"rev-vdW-DF2": [3.1, 4.9, 6.1], "r²SCAN+rVV10": [2.1, 4.0, 5.3], "optB88-vdW": [5.3, 6.6, 7.6], "RPBE": [6.1, 7.3, 8.1], "range": [4.0, 3.3, 2.8], "range_without_RPBE": [3.2, 2.6, 2.3]}}}, "in_rev-vdW-DF2": {"apart": {"Mo(PF3)4*": "Mo to 1 Mo and 3 Si", "Mo(PF3)3*": "Mo to 2 Mo and 5 Si", "PF3*": "P to 1 Mo and 1 Si"}, "along_the_path": {"before": {"eV_against_the_top_on_the_structures_mesh": -0.35, "parting_Mo1–P11_Å": 2.41, "bonded": "Mo to 1 Mo and 3 Si"}, "top": {"eV_against_the_top_on_the_structures_mesh": 0.0, "parting_Mo1–P11_Å": 3.11, "bonded": "Mo to 1 Mo and 3 Si"}, "after": {"eV_against_the_top_on_the_structures_mesh": -0.45, "parting_Mo1–P11_Å": 5.33, "bonded": "Mo to 1 Mo and 3 Si; P to 1 Si"}}, "at_the_top": {"bonds_to_the_slab_Å": {"Mo1–Si(s)": [2.67, 2.72, 2.73], "Mo1–Mo(s)": [2.99]}, "own_bonds_Å": {"Mo1–P3": 2.27, "F2–P3": 1.59, "P3–F4": 1.6, "P3–F5": 1.59, "Mo1–P7": 2.35, "F6–P7": 1.6, "P7–F8": 1.58, "P7–F9": 1.59, "Mo1–P11": 3.11, "F10–P11": 1.59, "P11–F12": 1.59, "P11–F13": 1.58, "Mo1–P15": 2.32, "F14–P15": 1.6, "P15–F16": 1.58, "P15–F17": 1.59}, "bader_charge_e": -0.19, "bader_charges_e": {"Mo1": 0.6, "F2": -0.81, "P3": 2.14, "F4": -0.81, "F5": -0.79, "F6": -0.8, "P7": 2.16, "F8": -0.78, "F9": -0.8, "F10": -0.8, "P11": 2.32, "F12": -0.8, "F13": -0.79, "F14": -0.8, "P15": 2.16, "F16": -0.79, "F17": -0.8}, "work_function_eV": {"clean": 4.59, "with_it": 5.26}, "d_band_centre_of_the_bonded_atoms_when_clean_eV": -0.28, "largest_move_of_a_slab_atom_Å": 0.4, "wavenumbers_cm-1": "74i 19 40 41 52 59 65 72 73 75 79 87 96 97 105 110 110 130 188 199 206 213 224 225 271 297 314 317 340 345 349 358 361 378 384 447 480 487 503 753 761 769 774 781 786 793 795 796 808 814 856", "structure_Å": "Mo1 0.00 0.00 1.71; F2 2.73 -1.93 2.39; P3 1.18 -1.71 2.63; F4 0.74 -3.24 2.47; F5 1.28 -1.76 4.22; F6 1.38 2.84 3.14; P7 1.39 1.24 3.13; F8 1.28 1.07 4.70; F9 2.97 1.05 3.06; F10 -3.22 2.64 2.68; P11 -1.64 2.46 2.68; F12 -1.24 4.00 2.69; F13 -1.47 2.21 4.23; F14 -3.14 -0.30 3.03; P15 -1.65 -0.89 3.07; F16 -1.48 -0.80 4.64; F17 -2.04 -2.42 3.03; Mo(s) -0.32 0.60 -1.21; Si(s) 0.61 -1.72 -0.31; Si(s) -1.92 -0.99 0.13; Si(s) 1.50 1.66 0.14"}}, "notes": ["Whatever has over nine atoms other than H is in a wider cell than the rest. Each energy is taken against its own cell's clean slab."], "doubts": ["Some of these results are doubtful; see the notes after them."], "notes_on_the_results": {"doubts": ["Mo(PF3)4* moves distant atoms of the slab by up to 0.44 Å, so its energy may include a change of the face itself."]}, "run_times": ["a search for a fragment's poses with the learned potential PET-MAD (129 atoms): 1,555 s on 16 vCPUs (AMD EPYC).", "a search for a step's saddles with the learned potential PET-MAD (129 atoms): 3,363 s on 16 vCPUs (AMD EPYC).", "rev-vdW-DF2 search for a saddle and its ends in our DFT code, with the learned potential PET-MAD choosing the steps, 2 runs (129 atoms): 906 to 2,167 s each on 16 vCPUs (AMD EPYC).", "rev-vdW-DF2 relaxation of a slab in our DFT code (112 atoms): 64 s on 16 vCPUs (AMD EPYC).", "rev-vdW-DF2 single point on a slab in our DFT code, with a search for lower electronic states, 3 runs (112 to 129 atoms): 43 to 300 s each on 16 vCPUs (AMD EPYC).", "r²SCAN+rVV10 single point on a slab in our DFT code, with a search for lower electronic states, 2 runs (112 to 129 atoms): 109 to 127 s each on 16 vCPUs (AMD EPYC).", "optB88-vdW single point on a slab in our DFT code, with a search for lower electronic states, 2 runs (112 to 129 atoms): 40 to 58 s each on 16 vCPUs (AMD EPYC).", "RPBE single point on a slab in our DFT code, with a search for lower electronic states, 2 runs (112 to 129 atoms): 31 to 33 s each on 16 vCPUs (AMD EPYC).", "searches for saddles and their ends with a learned potential, and not DFT (129 atoms): 36 s on one shared H100.", "rev-vdW-DF2 force constants of an adsorbate by finite differences in our DFT code, 3 runs (129 atoms): 778 to 1,286 s each on 16 vCPUs (AMD EPYC)."]}